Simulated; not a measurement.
{"formula": "CrNi2Pd", "space_group": "P4/mmm", "property": "relaxed structure and formation energy", "method": {"name": "r²SCAN", "program": "dft", "known_error": "On magnetic metals in our tests, it missed measured formation enthalpies by 0.08 eV per atom and volumes by 2% on average. Its competing phases and elements may have used any of our builds. Put on one zero, their energies agreed within 0.13 meV per atom in nine of ten, but about one magnetic run in fifty ended in another state."}, "notes": ["A learned potential took the relaxation's first steps, and DFT finished it. No distortion of lower symmetry was looked for, except any that an order of spins or orbitals brings, so the crystal may be unstable against one.", "The hull is built from a list of measured and predicted phases of these elements, in the same method. Most of those were relaxed by a learned potential and then loosely by DFT, which in a few left the potential's cell as it was.", "In our tests the cohesive energies of 22 transition metals missed by 0.4 eV per atom on average, and a compound carries its elements' errors in proportion.", "The states at the Fermi level are averaged over about 0.1 eV.", "Our list of phases has no other structure of this formula, so none was compared.", "r²SCAN puts the magnetic metals Cr, Fe and Co too low in energy beside many of their compounds, so one that has been made can seem unstable, most of all where that element is among its competing phases. In our tests, the formation energies of CoSb, Co₂P, Zr₂Co, HfCo₂, FeGe, FeSi and Cr₃Si lay about 0.1 to 0.2 eV per atom above measured ones, but those of Pt's alloys with Cr or Fe (CrPt₃, FePt, FePt₃ and Fe₃Pt) lay about as far below.", "r²SCAN can give a metal moments that are too large, or that the real one lacks, and can choose the wrong order."], "structure": {"cell": {"a": 2.595, "c": 7.298}, "sites": [["Cr", "1a", 0, 0, 0], ["Ni", "2h", 0.5, 0.5, 0.2411], ["Pd", "1b", 0, 0, 0.5]], "relaxed_in": "r²SCAN", "before_relaxation": {"source": "a calculated one from the Alexandria database", "space_group": "P4/mmm", "cell": {"a": 2.588, "c": 7.283}, "sites": [["Cr", "1a", 0, 0, 0], ["Ni", "2h", 0.5, 0.5, 0.2303], ["Pd", "1b", 0, 0, 0.5]]}}, "values": {"formation_energy_eV_per_atom": 0.023, "energy_above_hull_meV_per_atom": 98, "cohesive_energy_eV_per_atom": 4.2, "band_gap_eV": 0.0, "states_at_fermi_level_per_eV_per_atom": 0.79, "unenhanced_sommerfeld_coefficient_mJ_per_K2_per_mol_of_atoms": 1.85, "density_g_per_cm3": 9.32, "volume_Å3_per_atom": 12.28, "magnetic_order": "ferrimagnetic", "kind_of_order_is_decided_in_this_method": true, "net_moment_μB_per_formula_unit": 0.74, "dimensions_of_bonding": 3, "is_polar": false, "nearest_neighbours_Å": {"Cr–Ni": 2.54, "Pd–Pd": 2.59}, "neighbours": {"Cr": "8 Ni at 2.54 Å and 4 Cr at 2.59 Å [cuboctahedron]", "Ni": "4 Cr at 2.54 Å, 4 Ni at 2.59 Å and 4 Pd at 2.63 Å [cuboctahedron]", "Pd": "4 Pd at 2.59 Å and 8 Ni at 2.63 Å [cuboctahedron]"}, "shortest_distances_of_other_pairs_Å": {"Cr–Pd": 3.65}, "lowest_mixture_of_other_formulas": [{"formula": "CrPd", "space_group": "P4/mmm", "share_of_atoms": 0.5, "formation_energy_eV_per_atom": -0.149, "structure_is_by_analogy": true}, {"formula": "Ni", "share_of_atoms": 0.5}], "energy_above_that_mixture_meV_per_atom": 98}, "notes_on_the_results": {"notes": ["The formation energy is relative to antiferromagnetic bcc Cr, ferromagnetic fcc Ni and fcc Pd (ferromagnetic in r²SCAN, unlike the real metal; the moments lower that metal by about 10 meV per Pd atom)."]}, "run_times": {"relaxation_and_ground_state": ["The learned potential PET-OMat, first guess at the structure, which DFT may not use (4 atoms): 7 s on 4 vCPUs (AMD EPYC).", "r²SCAN single point, 20 runs: from 8 s (4 atoms, 864 k-points, light settings) to 46 s (8 atoms, 1,125 k-points, spin-polarised) on 4 vCPUs (Intel Xeon), summing to 7.5 min.", "r²SCAN single point, 3 runs (16 atoms, spin-polarised, light settings): from 13 s (256 k-points) to 23 s (216 k-points) on 16 vCPUs (Intel Xeon), summing to 57 s.", "r²SCAN relaxation, 2 runs (4 atoms, 768 k-points, spin-polarised): 19 s (2 steps) and 59 s (9 steps) on 4 vCPUs (Intel Xeon).", "r²SCAN relaxation, 5 runs (spin-polarised): from 12 s (8 atoms, 400 k-points, 2 steps) to 31 s (16 atoms, 200 k-points, 9 steps) on 16 vCPUs, summing to 1.9 min.", "r²SCAN single point with band energies (8 atoms, 1,125 k-points, bands at 184 k-points, spin-polarised): 37 s on 16 vCPUs (Intel Xeon).", "Together these used 91 vCPU-minutes."]}}